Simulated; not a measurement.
{"formula": "CoGe2F6", "space_group": "C2/c", "property": "relaxed structure and formation energy", "method": {"name": "r²SCAN+U (U = 2.3 eV on Co)", "program": "dft", "known_error": "On oxides and halides with a U in our tests, it missed measured formation enthalpies by 0.03 eV per atom and volumes by 1% on average. Its competing phases and elements may have used any of our builds. Put on one zero, their energies agreed within 0.13 meV per atom in nine of ten, but about one magnetic run in fifty ended in another state."}, "notes": ["The hull is built from a list of measured and predicted phases of these elements, in the same method. Most of those were relaxed by a learned potential and then loosely by DFT, which in a few left the potential's cell as it was.", "The energies of the metals with a U, and of O₂, F₂ and Cl₂, each have a shift that is fitted to measured formation enthalpies.", "In our tests on fluorides of Cr and Co, the method favoured the metal's higher valence by about 0.2 eV per metal atom, which bears on the energy above the hull.", "A label such as F1 counts that element's sites, in the structure's order.", "The formation energy is relative to Co's fitted energy, diamond Ge and F₂'s fitted energy.", "Our list of phases has no other structure of this formula, so none was compared.", "In our tests on five chlorides and bromides, the gap in r²SCAN with a U was up to 1.5 eV too narrow. We have tested no fluoride, whose gap may be several eV too narrow.", "r²SCAN+U can choose the wrong magnetic order, or give one to a crystal that really has none."], "caution": "Some of these results are doubtful; see the notes after them.", "structure": {"cell": {"a": 9.169, "b": 11.004, "c": 5.476, "beta": 105.49}, "sites": [["Co", "4e", 0, 0.0704, 0.25], ["Ge", "8f", 0.1526, 0.3711, 0.141], ["F", "8f", 0.1074, 0.3701, 0.4518], ["F", "8f", 0.1188, 0.0658, 0.6206], ["F", "8f", 0.1381, 0.2007, 0.1487]], "relaxed_in": "r²SCAN+U (U = 2.3 eV on Co)", "before_relaxation": {"source": "a calculated one from the Alexandria database", "space_group": "C2/c", "cell": {"a": 9.371, "b": 11.206, "c": 5.499, "beta": 102.35}, "sites": [["Co", "4e", 0, 0.0728, 0.25], ["Ge", "8f", 0.1585, 0.3748, 0.1541], ["F", "8f", 0.0905, 0.3823, 0.462], ["F", "8f", 0.121, 0.0578, 0.6047], ["F", "8f", 0.1417, 0.2026, 0.1645]]}}, "values": {"formation_energy_eV_per_atom": -2.177, "energy_above_hull_meV_per_atom": 113, "band_gap_eV": 3.88, "gap_is_direct": false, "least_direct_gap_eV": 3.89, "density_g_per_cm3": 3.97, "volume_Å3_per_atom": 14.79, "magnetic_order": "ferromagnetic", "kind_of_order_is_decided_in_this_method": false, "net_moment_μB_per_formula_unit": 3.0, "dimensions_of_bonding": 3, "is_polar": false, "nearest_neighbours_Å": {"Ge–F": 1.86, "Co–F": 2.03}, "neighbours": {"Co": "6 F (2 at 2.03, 2 at 2.08 and 2 at 2.09 Å) [CoF₆ octahedron, angles 80 to 98°]", "Ge": "4 F (2 at 1.86 to 1.88 and 2 at 2.26 to 2.30 Å, the nearest two 87° apart) [GeF₄, all to one side, with angles of 74 to 151°]", "F1": "2 Ge at 1.86 and 2.30 Å (106° apart)", "F2": "2 Co at 2.03 and 2.09 Å and 1 Ge at 2.26 Å", "F3": "1 Ge at 1.88 Å and 1 Co at 2.08 Å (Ge–F–Co 138°)"}, "shortest_distances_of_other_pairs_Å": {"Co–Co": 3.15, "Ge–Ge": 3.32, "Co–Ge": 3.7}, "lowest_mixture_of_other_formulas": [{"formula": "CoGeF6", "space_group": "R-3", "share_of_atoms": 0.889, "formation_energy_eV_per_atom": -2.576, "structure_is_by_analogy": true}, {"formula": "Ge", "share_of_atoms": 0.111}], "energy_above_that_mixture_meV_per_atom": 113}, "notes_on_the_results": {"notes": ["A learned potential took the relaxation's first steps, and DFT finished it. Its relaxation looked for no distortion of lower symmetry, except any that an order of spins or orbitals brings. A separate calculation of its harmonic phonons, in the same method, gave an imaginary mode. That may mean that the crystal would distort at 0 K, but in a metal or a magnet it can also be only an error of that calculation. These values are for the structure as given.", "Through its 6 F, Co shares edges with 2 Co, and corners with 6 Ge. Through its 4 F, Ge shares an edge with 1 Ge, and corners with 3 Co.", "The magnetic order is undecided, since the lowest states are too close to rank with confidence.", "Occupations of the d shells' natural orbitals, out of 1 for each spin, with U = 2.3 eV on Co: Co, majority 1.00 × 4, 0.99 and minority 1.00 × 2, 0.09, 0.08, 0.02.", "The electrons with a U may settle in several states, and this is the lowest that a search found in this cell.", "The band gap is indirect, from a point near k = (0.6, 0, 0.19) to the zone-boundary point k = (0, 1, 0). Both edges of the gap belong to the minority spin. The least direct gap within one spin lies at a point near k = (0.6, 0, 0.19). Here k is in the reciprocal axes of the conventional cell."]}, "run_times": {"relaxation_and_ground_state": ["The learned potential PET-OMat, first guess at the structure, which DFT may not use (18 atoms): 8 s on 4 vCPUs (AMD EPYC).", "r²SCAN+U single point, 11 runs (18 atoms): from 11 s (24 k-points, spin-polarised, light settings) to 45 s (45 k-points, spin-polarised) on 4 vCPUs (AMD EPYC), summing to 4.0 min.", "r²SCAN+U single point, 8 runs (36 atoms, spin-polarised, light settings): from 11 s (20 k-points) to 20 s (24 k-points) on 16 vCPUs (AMD EPYC), summing to 2.1 min.", "r²SCAN+U search for the lowest filling of the orbitals, 2 runs (18 atoms, 12 k-points, spin-polarised, light settings): 13 s to 4.2 min each on 4 vCPUs (AMD EPYC).", "r²SCAN+U relaxation, 4 runs (spin-polarised): from 22 s (18 atoms, 160 k-points, 2 steps) to 55 s (36 atoms, 80 k-points, 2 steps) on 16 vCPUs (AMD EPYC), summing to 2.3 min.", "r²SCAN+U single point with band energies, 2 runs (18 atoms, 160 k-points, spin-polarised): 23 s (bands at 33 k-points) and 31 s (bands at 88 k-points) on 16 vCPUs (AMD EPYC).", "Together these used 2.0 vCPU-hours."]}}